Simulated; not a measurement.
{"formula": "LaCu2", "space_group": "P6/mmm", "property": "plasma frequency and Fermi velocity", "method": {"name": "r²SCAN", "program": "The DFT code and BoltzTraP2 26.3.1", "known_error": "In our tests on 28 metals, its plasma frequencies missed the measured ones by 13% in the median and were mostly too high, most of all in the magnets Fe and FeSn, at 1.7 and 2.6 times the measured."}, "notes": ["BoltzTraP2 interpolated the bands from 243 irreducible k-points. The sums over the Fermi surface are at 300 K, without spin–orbit coupling. The plasma frequency is Drude's, unscreened. All electrons are taken to have one mean free path λ, which isn't calculated. Correlations that make electrons heavier are left out."], "structure": {"cell": {"a": 4.297, "c": 3.872}, "sites": [["La", "1a", 0, 0, 0], ["Cu", "2d", "1/3", "2/3", 0.5]], "relaxed_in": "r²SCAN", "starting_structure": "a measured one from the Crystallography Open Database"}, "values": {"plasma_frequency_eV": 5.28, "rms_fermi_velocity_1e5_m_per_s": 6.24, "resistivity_times_mean_free_path_1e-16_ohm_m2": 11.4, "lowest_plasma_frequency_eV": 4.34, "highest_plasma_frequency_eV": 5.7, "resistivity_times_mean_free_path_along_best_axis_1e-16_ohm_m2": 9.96, "resistivity_times_mean_free_path_along_worst_axis_1e-16_ohm_m2": 15.8}, "ground_state": {"method": "r²SCAN", "program": "dft", "energy_above_hull_meV_per_atom": 0, "magnetic_order": "none"}, "notes_on_the_results": {"notes": ["The plasma frequency is 5.70 eV in the ab plane and 4.34 along c, with a root mean square of 5.28.", "The resistivity times λ is 9.96 × 10⁻¹⁶ Ω m² in the ab plane and 15.8 along c, with a harmonic mean of 11.4."]}, "run_times": {"this_property": ["r²SCAN single point with band energies, 3 runs (3 atoms, 810 k-points): from 3 s (bands at 112 k-points) to 4 s (bands at 320 k-points) on 4 vCPUs (AMD EPYC), summing to 11 s.", "BoltzTraP2, band interpolation and Boltzmann transport, 2 runs (3 atoms, 3 bands): 12 s (243 irreducible k-points) and 14 s (112 irreducible k-points) on 4 vCPUs (Intel Xeon).", "Together these used 2.5 vCPU-minutes."]}}